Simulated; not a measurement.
{"film": "amorphous In–Ga–Zn oxide (In:Ga:Zn = 5:1:6)", "defect": "one F in place of an O", "series": "F atoms in place of O in amorphous In–Ga–Zn oxide (In:Ga:Zn = 5:1:6), from site to site", "method": "Plane-wave PAW DFT in our DFT code, at the one k-point (¼, ¼, ¼) and at the film's own fixed lattice. r²SCAN found the structures, with the middle of a smooth cutoff at 330 eV in the searches and then at 540 eV. HSE06, DD-PBE0 and HISS are single points at those structures, at 510 eV. DD-PBE0 has 1/ε∞ = 0.256 of exact exchange, by the film's calculated ε∞, and HISS is a double range-separated hybrid. An even number of electrons was relaxed without spin, and then tested for a lower magnetic state in r²SCAN, but not in the hybrids. \"HSE06, relaxed\" is no single point, but has each structure converged again in HSE06. At each charge DFT relaxed starting structures about the site. Where a first round of those gave a form of the wanted sort, with an even number of electrons, a learned potential proposed more. The lowest form of that sort was taken, which needn't be the lowest in the cell. Where hops were searched, it then settled, step by step, into any lower minimum that it reaches with its charge kept, either over less than 0.2 eV or, if that minimum is no hop away, by a way no higher than its lowest hop. The film wasn't annealed about it. At +1 it's the ion F⁻ at the chosen O's site, or within 2.5 Å of it. At −1, r²SCAN searched for a form that traps two further electrons on metals, of which one lies within 4.2 Å of that site or of the ion. Where there is none, or the level (+1/−1) lies over the conduction edge, it's a shallow donor as far as this search shows, and any such trap is at most metastable. Its starts had the ion at or beside its site, so that form and level are for an ion that has had no time to diffuse away. Parting into a neutral vacancy and a distant ion is often lower, and is estimated apart, where both were calculated. That adds the vacancy's formation energy to that of the added ion that is its cell's lowest in r²SCAN, with no interaction or barrier. Charge 0 wasn't searched, since all three traps of one electron that we tested gave it to the band in a larger cell. A formation energy has the Fermi level at the same method's conduction edge, counts F from ½F₂ and O from ½O₂ at rest, and has Kumagai and Oba's correction for a charge's images. A level (q/q′) is the Fermi level at which those charges' lowest forms tie. Unless they say otherwise, levels are counted from the same method's conduction edge in the perfect cell, with its atoms at rest, so a positive one is in the band. The valence edge is that cell's highest filled level, and a level under it means that the holes would rather be in the band. Two charges' forms may lie at different places, and what is calculated from both then includes the energy of that move. The edges are from a 2×2×2 mesh through Γ. Electrons that spread over more than a quarter of the atoms are the band's, and give no value. Atoms' charges and spins, lengths and harmonic wavenumbers are r²SCAN's, the last with all but the defect's own atoms held. A free energy adds the ideal gases, those atoms' modes and an O₂'s spin states, less the chosen O's three modes for each O of the film that those atoms include or replace, and no other change in the film's vibrations or edges. To see whether the glass itself had relaxed, each of r²SCAN's forms was undone and relaxed, which can miss a gain. A form one hop away wasn't, and may include one. It's the end of a hop that was recorded, and others may end lower. In, Ga and Zn count as bonded to O, F or N within 2.65, 2.35 and 2.5 Å, and to Cl within 0.35 more. Two anions are bonded within 2.1 Å, or 2.3 with Cl. A metal's count of O leaves out an added O₂. Its bond to O is broken or made if it passes that length by 0.15 Å on both sides. Coordinates are in Å from the middle of the defect's anions, or from the O that has most of a lone hole, as are a form's distances to the chosen site and to other forms. The film's change leaves out any atom that is added or taken out, with its bonds.", "film's_making": "The film is modelled by 7 cubic, periodic and stoichiometric cells of 162 atoms, with no surface and no hydrogen of their own. A learned potential cooled each from a melt, at 10 K/ps from 1,900 to 700 K, at no pressure. 1 more of this film's cells was dropped for beginning to crystallise. r²SCAN relaxed the cells to zero pressure, though a cube keeps a shear stress of about 1 GPa, and aged them: it put a vacancy (neutral, and +2) or a proton at each O, or a hydride beside each metal atom, relaxed, undid that and relaxed again, and kept any form that was over 0.04 eV lower with no O–O or metal–metal bond. A wider search can still find lower ones. A sputtered or ALD film isn't made so, and its structure may differ.", "known_errors": "At 30 sites of ten such defects in three compositions, r²SCAN's search was repeated with up to twice the starts and other random shakes. Of their 55 forms, 51 kept their energy within 0.05 eV. The other four differed by 0.3 to 0.5 eV (20 to 35% of r²SCAN's mean gap), two each way, so a search can miss a lower form. The two that fell were among the five traps beside F or Cl, so the level (+1/−1) may well be too high, there by 0.15 eV. In cells four times as large, relaxed again in r²SCAN at the lower cutoff and with no new search, 55 formation energies moved by 0.13 eV, and 39 levels by 0.12 (root mean squares; both about 9% of that gap). Those of charged added O, of two holes and of two trapped electrons moved by up to 0.5. At the same structures, 16 r²SCAN levels differed in VASP by 0.04 eV, and 47 formation energies by 0.08 (root mean squares; 3 and 6% of that gap). From each method's conduction edge, 27 two-electron levels of added O, and of N, F or Cl in an O's place, lay on average 0.60 eV higher in r²SCAN than in the RPA with G₀W₀'s edge, and 0.42 higher in HSE06 (20 and 14% of G₀W₀'s gap). DD-PBE0's and HISS's differed from the RPA's by 2 and 4% of it (root mean squares).", "lab_check": "No energy or level of this defect in an amorphous film was compared with a measurement, so those and their trends with composition are unchecked. In crystals, the enthalpies of making ZnF₂ and GaF₃ from their metals' oxides and F₂, with O₂ given off, were compared with measured ones, at 298 K and with r²SCAN's harmonic modes. HSE06's were 2.5% off (0.05 eV for each F; a root mean square), within our bar of 0.2 eV, r²SCAN's and DD-PBE0's 3%, and HISS's 6%. In crystalline In₂O₃ and ZnO, r²SCAN's search found no form that traps further electrons. That agrees with measured films of In₂O₃ and (Mg,Zn)O, in which F is a shallow donor, though most of their F gives no carrier. HSE06's gap of amorphous InGaZnO₄ is 21% under measured ones, and DD-PBE0's and HISS's are 8 to 9% over.", "cell": {"atoms": "In30 Ga6 Zn36 O90", "side_Å": 12.75, "film's_density_g/cm³": 6.14}, "site": "cell 6, site 130 (InZn2), an O that was chosen at random, apart from its cell's others", "that_O_in_the_perfect_film": {"its_metals_(and_how_many_O_each_has)": "Zn at 1.90 Å (4 O), Zn at 1.93 Å (4 O), In at 2.09 Å (5 O)", "Bader_charge_e": -1.28, "electron's_potential_energy_over_the_mean_at_O_eV": 0.24, "atoms_within_3.5_Å_of_it_xyz": "O 0.00 0.00 0.00; Zn 0.08 1.88 0.27; Zn -1.73 -0.62 -0.58; In 1.47 -1.06 -1.03; Zn 0.47 -1.85 1.87; O -1.67 -2.16 0.87; O -1.19 -1.87 -1.92; O 1.15 -2.75 0.21; Zn -2.04 -0.71 2.17; O 1.00 2.12 2.02; O 1.53 2.61 -0.86; O -2.23 1.27 2.11; O -0.43 -0.68 3.23; O 1.68 -0.15 -2.90; O -1.40 3.10 -0.25; O 3.37 -0.69 -0.18; O -3.44 0.17 -0.29"}, "cell's_gap_eV": {"r²SCAN": 1.11, "HSE06": 2.22, "DD-PBE0": 2.97, "HISS": 3.1, "HSE06, relaxed": 2.29}, "calculated_static_permittivity_in_the_correction": 13.6, "charges": [{"charge": "+1", "starting_structures": "26", "it_is": "a fluoride ion", "its_anions": [{"atom": "F", "its_metals_(and_how_many_O_each_has)": "Zn at 1.98 Å (3 O), Zn at 2.19 Å (3 O), In at 2.30 Å (5 O)", "Bader_charge_e": -0.81}], "from_the_chosen_site_Å": 0.3, "film's_change": {"furthest_move": "Zn by 0.81 Å", "move_over_0.5_Å": "2 Zn and 1 O", "bonds_broken": "2 Zn–O", "bonds_made": "3 In–O and 2 Zn–O"}, "atoms_within_3.5_Å_xyz": "F 0.00 0.00 0.00; Zn 0.25 1.88 0.54; Zn -1.82 -1.00 -0.72; In 1.53 -1.40 -0.98; O -0.57 -1.96 -1.71; O -1.54 -2.29 0.90; O 1.68 2.42 -0.68; Zn -1.85 -0.89 2.23; O 1.11 1.77 2.24; Zn 0.64 -2.15 2.09; O -1.29 2.93 -0.07; O 1.25 -2.93 0.42; O -2.06 1.07 2.27; Zn -2.71 1.72 0.60; O -3.30 -0.04 -0.15; O 3.25 -0.59 -0.03; O 1.88 -0.42 -2.78; Zn 2.50 1.22 -2.01", "its_own_atoms'_wavenumbers_cm⁻¹": [405, 212, 140], "formation_energy_eV": {"r²SCAN": -1.66, "HSE06": -1.5, "DD-PBE0": -1.18, "HISS": -1.2, "HSE06, relaxed": -1.45}, "of_which_the_images'_correction_in_r²SCAN_eV": 0.08, "to_add_for_a_free_energy_eV": {"against": "1 bar of F₂ and 0.2 bar of O₂", "100 °C": -0.08}}, {"charge": "−1", "starting_structures": "38, of which 24 shared their charge with a band, or had no bond to hold it", "it_is": "a fluoride ion, with two electrons trapped near it", "its_anions": [{"atom": "F", "its_metals_(and_how_many_O_each_has)": "Zn at 2.20 Å (4 O), In at 2.30 Å (5 O), In at 2.35 Å (5 O)", "Bader_charge_e": -0.82}], "trapped_electrons": {"of_the_highest_filled_level": "In with 3 O has 23% (and gains 0.77 e), Zn with 3 O has 17% (and gains 0.37 e)", "closest_of_those_metals": "In–Zn at 2.61 Å, against 3.50 in the perfect film"}, "from_the_chosen_site_Å": 2.47, "film's_change": {"furthest_move": "Zn by 1.32 Å", "move_over_0.5_Å": "3 Zn, 1 In and 2 O", "bonds_broken": "2 In–O and 2 Zn–O", "bonds_made": "3 In–O and 3 Zn–O"}, "atoms_within_3.5_Å_xyz": "F 0.00 0.00 0.00; Zn -1.33 -1.64 0.61; In 0.59 1.65 1.49; In 1.84 -1.35 0.58; O 2.38 0.79 0.54; O 0.20 -1.73 1.90; O -1.27 2.26 0.72; O -1.07 -2.35 -1.24; In -1.72 -0.49 -2.27; O 2.14 -1.14 -1.60; Zn -2.02 1.79 -1.07; O -2.56 -0.63 1.74; In 2.71 1.04 -1.54; O -0.57 2.69 -2.07", "its_own_atoms'_wavenumbers_cm⁻¹": [278, 276, 209], "trapped_electrons'_Kohn–Sham_level_from_the_conduction_edge_eV": {"r²SCAN": -0.52, "HSE06": -1.16, "DD-PBE0": -1.87, "HISS": -1.72, "HSE06, relaxed": -1.19}, "formation_energy_eV": {"r²SCAN": 0.64, "HSE06": 0.51, "DD-PBE0": 0.18, "HISS": 0.28, "HSE06, relaxed": 0.47}, "of_which_the_images'_correction_in_r²SCAN_eV": 0.09, "to_add_for_a_free_energy_eV": {"against": "1 bar of F₂ and 0.2 bar of O₂"}}], "between_the_charges'_forms_in_r²SCAN_Å": {"+1 and −1": 2.7}, "levels_from_the_conduction_edge_eV": {"(+1/−1)": {"r²SCAN": 1.15, "HSE06": 1.01, "DD-PBE0": 0.68, "HISS": 0.74, "HSE06, relaxed": 0.96}}, "stablest_of_these_charges_at_the_conduction_edge,_before_any_hop": {"r²SCAN": "+1", "HSE06": "+1", "DD-PBE0": "+1", "HISS": "+1", "HSE06, relaxed": "+1"}, "those_methods_agree_on_it": true, "formation_energy_of_this_site's_bare_vacancy,_before_any_settling_elsewhere,_by_charge_eV": {"+2": {"r²SCAN": 2.63, "HSE06": 2.79, "DD-PBE0": 3.46, "HISS": 3.8, "HSE06, relaxed": 2.9}, "0": {"r²SCAN": 3.31, "HSE06": 3.12, "DD-PBE0": 3.14, "HISS": 3.52, "HSE06, relaxed": 3.13}}, "energy_of_filling_it_from_½F₂,_with_electrons_at_the_conduction_edge_eV": {"from charge 0 to +1": {"r²SCAN": -4.97, "HSE06": -4.62, "DD-PBE0": -4.32, "HISS": -4.72, "HSE06, relaxed": -4.58}, "from charge +2 to +1": {"r²SCAN": -4.29, "HSE06": -4.29, "DD-PBE0": -4.64, "HISS": -5.0, "HSE06, relaxed": -4.35}}, "if_it_parts_into_that_vacancy_and_a_distant_ion": {"added_ions_compared_in_this_cell": 2, "formation_energy_of_the_lowest_at_−1_eV": {"r²SCAN": -2.97, "HSE06": -2.99, "DD-PBE0": -3.34, "HISS": -3.73, "HSE06, relaxed": -3.01}, "its_sum_with_the_neutral_vacancy's_eV": {"r²SCAN": 0.34, "HSE06": 0.14, "DD-PBE0": -0.19, "HISS": -0.21, "HSE06, relaxed": 0.12}, "that_sum_over_the_searched_form_at_−1_eV": {"r²SCAN": -0.31, "HSE06": -0.38, "DD-PBE0": -0.38, "HISS": -0.49, "HSE06, relaxed": -0.35}, "level_(+1/−1)_with_that_sum,_from_the_conduction_edge_eV": {"r²SCAN": 1.0, "HSE06": 0.82, "DD-PBE0": 0.49, "HISS": 0.5, "HSE06, relaxed": 0.78}}, "notes": ["At charge −1, in r²SCAN, the highest filled level lies within 0.55 eV of the conduction edge, so in a larger cell the band may take its electrons.", "At charge −1 the ion lies 2.5 Å from its site, so that form may be better seen as an added ion near a neutral vacancy.", "At charge +1, the film doesn't go back once the defect is undone, but in r²SCAN stays 0.14 eV over where it began.", "At charge −1, the film doesn't go back once the defect is undone, but in r²SCAN stays 0.14 eV over where it began.", "In r²SCAN, HSE06, DD-PBE0, HISS and relaxed HSE06 it's a shallow donor here, unless the ion can leave its site behind, and this form at −1 is at most metastable."], "note_on_the_runs": "A run of rough relaxations has up to four, with the time of all and the steps of the longest.", "run_times": ["rough r²SCAN relaxations of a search, in our DFT code, 34 runs (162 atoms): 134 to 2,226 s each on 4 vCPUs (AMD EPYC, Intel Xeon).", "relaxations with a learned potential, and not DFT (162 atoms): 6 s on one shared H100.", "r²SCAN relaxation and single point, in our DFT code, 5 runs (162 atoms): 180 to 329 s each on 8 vCPUs (AMD EPYC, Intel Xeon).", "single points in HSE06, DD-PBE0, HISS, with the search for lower states, in our DFT code, 2 runs (162 atoms): 50 to 56 s each on one H100.", "HSE06 relaxation and single point, in our DFT code, 2 runs (162 atoms): 21 to 40 s each on one H100.", "r²SCAN force constants by finite differences, in our DFT code, 3 runs (162 atoms): 189 to 389 s each on 8 vCPUs (AMD EPYC, Intel Xeon).", "the molecule F₂ in each method, with its modes, in our DFT code (2 atoms): 209 s on 8 vCPUs (AMD EPYC 9755).", "the molecule O₂ in each method, in our DFT code (2 atoms): 66 s on one H200.", "rough r²SCAN relaxations of a search, in our DFT code (162 atoms): 48 s on 8 vCPUs (AMD EPYC).", "single points in HSE06, DD-PBE0, HISS, with the search for lower states, in our DFT code (162 atoms): 60 s on one H200.", "HSE06 relaxation and single point, in our DFT code (162 atoms): 27 s on one H200.", "single points in r²SCAN, HSE06, DD-PBE0, HISS, with the search for lower states, in our DFT code (162 atoms): 116 s on one H200.", "single points in HSE06, with the search for lower states, in our DFT code (162 atoms): 39 s on one H200."]}